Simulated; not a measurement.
{"material": "Hf0.5Zr0.5O2 with Gd on 6.25% of the cation sites and compensating vacancies on 1.56% of the O sites, as a (111) film at +2% biaxial strain", "wanted": "its permittivity, stiffness and piezoelectric constants", "series": ["Hf0.5Zr0.5O2 with 2 X on cation sites and 1 anion vacancy, in a cell of 32 formula units, as a (111) film at +2% strain: the element X changes", "Hf0.5Zr0.5O2 with 2 Gd on cation sites and 1 anion vacancy, in a cell of 32 formula units, as a (111) film: the strain changes", "Fluorite oxides with 2 Gd on cation sites and 1 anion vacancy, in a cell of 32 formula units, as a (111) film at +2% strain: the host changes", "Hf0.5Zr0.5O2 with 2n Gd on cation sites and n anion vacancies, in a cell of 32 formula units, as a (111) film at +2% strain: the number n changes"], "method": "Plane-wave PAW DFT in our DFT code, at 0 K, in a neutral periodic cell of 32 formula units, Hf15Zr15Gd2O63, with a smooth cutoff centred at 570 eV (510 in HSE06). Structures were searched with the learned potential PET-MAD, and relaxed on the forces of r²SCAN+rVV10. The cations are in one fixed quasi-random arrangement. Vacancies and guest anions are on the lowest sites that a search of each stress-free phase found. The search for the tetragonal phase leans against forms in which Hf and Zr lose their eighth bond, so such a form can lie lower. The film is a bulk cell with no surfaces, whose plane is held at this strain from the same composition's stress-free polar phase (positive is tensile). It can stretch and shear out of that plane. The other phases are clamped to that plane, each in the lowest of the orientations that fit it best. One that wasn't found may last in an orientation that fits less well. The 4f shell of Gd is held in the core. Values in r²SCAN, PBEsol and LDA are each relaxed again in that functional, on its own lattice. Gaps are between the last filled and the first empty level on four k-points that include Γ, after a search for lower electronic states, and HSE06's are on the r²SCAN+rVV10 structures. Optical permittivities and Born charges are by perturbation theory, on k-points that our DFT code refines. The ions' harmonic response, the stiffness and the Berry phases are by finite differences on the k-point (¼, ¼, ¼).", "definitions": "Permittivities are relative and at fixed strain, stiffnesses are at fixed field, and piezoelectric constants are the proper ones. All are those of one domain, with no part from moving walls, hopping defects or a change of phase. Axes 1, 2 and 3 are x, y and z, which lie along or near each cell's a, b and c. In the polar phase a is the long axis, and c points along the polarisation as counted from the fluorite structure. The tetragonal phase has a cell like the fluorite's, and its fourfold axis is that of its largest shift, which is usually a. d33f is along the normal of the film, with the plane across it clamped. A mean is a third of the trace. Stiffnesses are the slopes of the stress in the strained state, and C13 is that of σ3. The effective polar frequency is that at which one vibration with all the Born charges' strength would give the ions' part of the permittivity. The shifts are means along axis 3, for a field or a strain along it, and linearity is tested only there. Coordinations are Hoppe's effective ones.", "known_errors": ["Mean errors of r²SCAN+rVV10 against measurements at room temperature, with marks that were set beforehand: monoclinic and polar fluorites' static permittivity, 17% on 4 values (mark 25%); bulk yttria-stabilised zirconia's static permittivity, 21% on 4 values (mark 20%) and 44% on 1 change with doping, which misses; doped tetragonal and cubic films' static permittivity, 41% on 6 values (mark 25%), which misses; yttria-stabilised zirconia's optical permittivity, 9% on 1 value (mark 10%).", "For HfO2 and its alloys alone, the sizes were off by these amounts: static permittivity −31 to +145% (8 values).", "For ZrO2 and its alloys alone, the sizes were off by these amounts: static permittivity −11 to +27% (6 values); optical permittivity +9% (1 value).", "Laboratories differ by up to about half on these permittivities. Stiffnesses, piezoelectric constants, strained films and uncompensated vacancies weren't checked against measurements.", "Against denser k-meshes, in one or two doped cells, the semilocal permittivities, stiffnesses and e33 moved by 0.2% at most, and the shears' e by under 2%, but the one k-point splits tetragonal HfO2's two equal principal values by up to 6%.", "In 16 polar cells VASP, along our DFT code's patterns of shifts, differed on average by 2.9% in the ions' part of ε33, 3.7% in e33 and 0.6% in C33.", "In 3 doped hafnias, the standard deviation between two or three quasi-random arrangements was 0 to 2% in the monoclinic phase's mean static permittivity, 1 to 5% in the polar one's, 18 to 39% in the tetragonal one's and 7 to 43% in e33.", "In 5 doped zirconias, the standard deviation between two or three quasi-random arrangements was 0 to 1% in the monoclinic phase's mean static permittivity, 1 to 10% in the polar one's, 2 to 7% in the tetragonal one's and 3 to 32% in e33."], "doubts": ["Some of these results are doubtful; see the notes after them."], "phases": {"polar orthorhombic (Pca2₁)": {"mean_static_permittivity": {"r²SCAN+rVV10": 26.4, "r²SCAN": 27.7, "PBEsol": 28.1, "LDA": 26.2}, "static_permittivity_normal_to_the_film": {"r²SCAN+rVV10": 25.0, "r²SCAN": 26.0, "PBEsol": 26.6, "LDA": 25.3}, "static_permittivity_11_22_33": {"r²SCAN+rVV10": [21.4, 27.4, 30.5], "r²SCAN": [21.8, 29.0, 32.2], "PBEsol": [22.8, 29.7, 31.9], "LDA": [21.6, 27.5, 29.4]}, "mean_optical_permittivity": {"r²SCAN+rVV10": 4.83, "r²SCAN": 4.8, "PBEsol": 5.25, "LDA": 5.25}, "e33_C_per_m2": {"r²SCAN+rVV10": -1.48, "r²SCAN": -1.47, "PBEsol": -1.36, "LDA": -1.38}, "e31_C_per_m2": {"r²SCAN+rVV10": -2.27, "r²SCAN": -2.85, "PBEsol": -2.17, "LDA": -1.45}, "e32_C_per_m2": {"r²SCAN+rVV10": -1.99, "r²SCAN": -2.12, "PBEsol": -1.88, "LDA": -1.66}, "e15_C_per_m2": {"r²SCAN+rVV10": -0.34, "r²SCAN": -0.45, "PBEsol": -0.34, "LDA": -0.18}, "e24_C_per_m2": {"r²SCAN+rVV10": 0.69, "r²SCAN": 0.67, "PBEsol": 0.75, "LDA": 0.8}, "d33f_pm_per_V": {"r²SCAN+rVV10": -0.42, "r²SCAN": -0.38, "PBEsol": 0.25, "LDA": 0.66}, "C11_C22_C33_GPa": {"r²SCAN+rVV10": [300, 362, 361], "r²SCAN": [261, 356, 359], "PBEsol": [289, 350, 350], "LDA": [338, 373, 367]}, "C23_C13_C12_GPa": {"r²SCAN+rVV10": [110, 82, 107], "r²SCAN": [106, 68, 90], "PBEsol": [109, 83, 105], "LDA": [119, 104, 130]}, "C44_C55_C66_GPa": {"r²SCAN+rVV10": [79, 60, 98], "r²SCAN": [76, 49, 91], "PBEsol": [73, 54, 92], "LDA": [78, 65, 101]}, "gap_eV": {"r²SCAN+rVV10": 3.82, "r²SCAN": 3.88, "PBEsol": 3.43, "LDA": 3.39, "HSE06": 4.92}, "lattice_constants_A": {"r²SCAN+rVV10": [5.309, 5.103, 5.128], "r²SCAN": [5.326, 5.116, 5.141], "PBEsol": [5.298, 5.097, 5.12], "LDA": [5.249, 5.059, 5.079]}, "what_explains_them_in_r²SCAN+rVV10": {"angles_deg": [91.4, 91.5, 91.4], "volume_per_cation_site_A3": 34.69, "density_g_per_cm3": 8.029, "by_element": {"Gd": {"coordination": 6.4, "bond_A": 2.312, "bader_charge_e": 2.2, "mean_born_charge_e": 4.02, "shift_against_O_pm_per_MV_per_cm": 1.43, "shift_against_O_pm_per_percent_of_strain": -2.01}, "Hf": {"coordination": 6.6, "bond_A": 2.141, "bader_charge_e": 2.73, "mean_born_charge_e": 5.22, "shift_against_O_pm_per_MV_per_cm": 1.05, "shift_against_O_pm_per_percent_of_strain": -1.07}, "Zr": {"coordination": 6.5, "bond_A": 2.149, "bader_charge_e": 2.69, "mean_born_charge_e": 5.29, "shift_against_O_pm_per_MV_per_cm": 1.14, "shift_against_O_pm_per_percent_of_strain": -1.04}, "O": {"coordination": 3.3, "bond_A": 2.151, "bader_charge_e": -1.36, "mean_born_charge_e": -2.63}}, "mean_stress_in_the_plane_GPa": 6.3, "anions'_mean_polar_shift_A": 0.251, "vacancies'_and_guest_anions'_sites": [{"what": "anion vacancy", "bonded_sites": ["Gd", "Hf", "Zr"], "nearest_dopant_A": 2.1}], "effective_polar_frequency_per_cm": 274, "ions'_part_of_the_permittivity_33": {"linear": 25.7, "between fields of ±1 MV/cm": 25.7}, "with_the_ions_clamped": {"e33_C_per_m2": 0.57, "C33_GPa": 411}, "ions'_part_of_e33_C_per_m2": {"linear": -2.05, "between strains of ±0.5%": -2.05}}}, "tetragonal (P4₂/nmc)": {"orientation": "It has its fourfold axis at about 55° to the film's normal.", "mean_static_permittivity": {"r²SCAN+rVV10": 33.6, "r²SCAN": 33.9, "PBEsol": 35.3, "LDA": 33.8}, "static_permittivity_normal_to_the_film": {"r²SCAN+rVV10": 31.9, "r²SCAN": 33.7, "PBEsol": 35.8, "LDA": 29.2}, "static_permittivity's_principal_values": {"r²SCAN+rVV10": [19.9, 35.5, 45.3], "r²SCAN": [19.7, 35.7, 46.3], "PBEsol": [21.2, 35.8, 48.9], "LDA": [21.1, 37.2, 42.9]}, "mean_optical_permittivity": {"r²SCAN+rVV10": 4.8, "r²SCAN": 4.76, "PBEsol": 5.21, "LDA": 5.25}, "gap_eV": {"r²SCAN+rVV10": 4.41, "r²SCAN": 4.42, "PBEsol": 3.9, "LDA": 3.94, "HSE06": 5.55}, "lattice_constants_A": {"r²SCAN+rVV10": [5.121, 5.145, 5.227], "r²SCAN": [5.13, 5.164, 5.248], "PBEsol": [5.111, 5.144, 5.215], "LDA": [5.077, 5.093, 5.161]}, "share_of_Hf_and_Zr_with_eight_bonds_of_those_that_vacancies_allow": {"r²SCAN+rVV10": 0.3, "r²SCAN": 0.3, "PBEsol": 0.34, "LDA": 0.5}, "what_explains_them_in_r²SCAN+rVV10": {"angles_deg": [89.8, 92.5, 93.0], "volume_per_cation_site_A3": 34.35, "density_g_per_cm3": 8.109, "by_element": {"Gd": {"coordination": 7.6, "bond_A": 2.357, "bader_charge_e": 2.22, "mean_born_charge_e": 4.03, "shift_against_O_pm_per_MV_per_cm": 0.65}, "Hf": {"coordination": 6.2, "bond_A": 2.115, "bader_charge_e": 2.72, "mean_born_charge_e": 5.16, "shift_against_O_pm_per_MV_per_cm": 0.63}, "Zr": {"coordination": 6.6, "bond_A": 2.158, "bader_charge_e": 2.7, "mean_born_charge_e": 5.34, "shift_against_O_pm_per_MV_per_cm": 0.65}, "O": {"coordination": 3.3, "bond_A": 2.145, "bader_charge_e": -1.36, "mean_born_charge_e": -2.63}}, "mean_stress_in_the_plane_GPa": 2.4, "anions'_mean_tetragonal_shift_along_a_b_c_A": [0.02, 0.04, 0.27], "vacancies'_and_guest_anions'_sites": [{"what": "anion vacancy", "bonded_sites": ["Hf", "Hf", "Hf", "Zr"], "nearest_dopant_A": 4.3}], "effective_polar_frequency_per_cm": 237, "ions'_part_of_the_permittivity_33": {"linear": 15.6, "between fields of ±1 MV/cm": 15.7}}}, "monoclinic (P2₁/c)": {"orientation": "It has its long axis (when stress-free) at about 55° to the film's normal, its twofold axis at about 55° to the film's normal and the normal within its obtuse angle.", "mean_static_permittivity": {"r²SCAN+rVV10": 19.4, "r²SCAN": 19.7, "PBEsol": 20.3, "LDA": 19.3}, "static_permittivity_normal_to_the_film": {"r²SCAN+rVV10": 19.9, "r²SCAN": 20.3, "PBEsol": 20.8, "LDA": 19.7}, "static_permittivity's_principal_values": {"r²SCAN+rVV10": [16.7, 20.5, 21.0], "r²SCAN": [16.7, 21.0, 21.5], "PBEsol": [17.1, 21.6, 22.1], "LDA": [16.5, 20.4, 20.9]}, "mean_optical_permittivity": {"r²SCAN+rVV10": 4.8, "r²SCAN": 4.77, "PBEsol": 5.21, "LDA": 5.22}, "gap_eV": {"r²SCAN+rVV10": 4.11, "r²SCAN": 4.22, "PBEsol": 3.69, "LDA": 3.61, "HSE06": 5.25}, "lattice_constants_A": {"r²SCAN+rVV10": [5.141, 5.33, 4.991], "r²SCAN": [5.163, 5.339, 5.005], "PBEsol": [5.135, 5.326, 4.979], "LDA": [5.084, 5.289, 4.938]}, "what_explains_them_in_r²SCAN+rVV10": {"angles_deg": [90.3, 95.1, 90.7], "volume_per_cation_site_A3": 34.05, "density_g_per_cm3": 8.18, "by_element": {"Gd": {"coordination": 6.7, "bond_A": 2.292, "bader_charge_e": 2.2, "mean_born_charge_e": 3.96, "shift_against_O_pm_per_MV_per_cm": 0.43}, "Hf": {"coordination": 6.6, "bond_A": 2.121, "bader_charge_e": 2.71, "mean_born_charge_e": 5.16, "shift_against_O_pm_per_MV_per_cm": 0.55}, "Zr": {"coordination": 6.6, "bond_A": 2.136, "bader_charge_e": 2.67, "mean_born_charge_e": 5.25, "shift_against_O_pm_per_MV_per_cm": 0.61}, "O": {"coordination": 3.3, "bond_A": 2.132, "bader_charge_e": -1.35, "mean_born_charge_e": -2.6}}, "mean_stress_in_the_plane_GPa": -2.7, "vacancies'_and_guest_anions'_sites": [{"what": "anion vacancy", "bonded_sites": ["Hf", "Hf", "Zr"], "nearest_dopant_A": 3.5}], "effective_polar_frequency_per_cm": 336, "ions'_part_of_the_permittivity_33": {"linear": 15.5, "between fields of ±1 MV/cm": 15.5}}}}, "changes": {"from": "Hf0.5Zr0.5O2 with Gd on 6.25% of the cation sites and compensating vacancies on 1.56% of the O sites, as a (111) film at 0% biaxial strain", "the polar phase's static permittivity normal to the film": {"r²SCAN+rVV10": 2.1, "r²SCAN": 2.4, "PBEsol": 2.4, "LDA": 2.4, "methods_agree_on_the_sign": "yes"}, "the polar phase's e33, in C/m²": {"r²SCAN+rVV10": -0.03, "r²SCAN": -0.2, "PBEsol": -0.03, "LDA": 0.15, "methods_agree_on_the_sign": "no"}, "the polar phase's d33 with its plane clamped, in pm/V": {"r²SCAN+rVV10": 1.95, "r²SCAN": 2.07, "PBEsol": 2.35, "LDA": 2.46, "methods_agree_on_the_sign": "yes"}, "the tetragonal phase's static permittivity normal to the film, with its fourfold axis at about 55° to the film's normal": {"r²SCAN+rVV10": -5.4, "r²SCAN": -6.9, "PBEsol": -3.5, "LDA": -5.3, "methods_agree_on_the_sign": "yes", "note": "In at least one method the other case's tetragonal cell is far from its pure phase."}}, "r²SCAN+rVV10_structure_of_the_polar_phase": {"cell_A": [[10.616, -0.114, -0.138], [-0.133, 10.204, -0.138], [-0.133, -0.114, 10.254]], "fractional_positions": {"Gd": "0.9884 0.9931 0.9973; 0.7633 0.4927 0.7443", "Hf": "0.9850 0.9895 0.5015; 0.0195 0.7573 0.2477; 0.9844 0.4896 0.4968; 0.0146 0.2596 0.7494; 0.7370 0.7589 0.4987; 0.7350 0.2550 0.4986; 0.4938 0.7594 0.7373; 0.5133 0.7570 0.2476; 0.4860 0.4884 0.0044; 0.4881 0.4875 0.5054; 0.5146 0.2540 0.7491; 0.2672 0.9950 0.2489; 0.2366 0.7559 0.0008; 0.2341 0.7597 0.4981; 0.2337 0.2616 0.0047", "Zr": "0.0178 0.7526 0.7442; 0.9861 0.4895 0.0003; 0.0151 0.2593 0.2489; 0.7650 0.9914 0.7442; 0.7677 0.9967 0.2572; 0.7386 0.7675 0.0174; 0.7655 0.4942 0.2511; 0.7357 0.2574 0.0021; 0.4839 0.9894 0.9979; 0.4836 0.9920 0.4979; 0.5143 0.2579 0.2483; 0.2597 0.9956 0.7518; 0.2697 0.4907 0.7529; 0.2689 0.4952 0.2540; 0.2340 0.2565 0.5014", "O": "0.8479 0.8475 0.8693; 0.8862 0.8561 0.6239; 0.8638 0.8584 0.3785; 0.8805 0.8522 0.1347; 0.9396 0.5961 0.8263; 0.8299 0.5977 0.5570; 0.9370 0.5916 0.3160; 0.8125 0.5900 0.0583; 0.8706 0.3458 0.8770; 0.8874 0.3549 0.6209; 0.8603 0.3592 0.3750; 0.8859 0.3645 0.1280; 0.9284 0.0912 0.8038; 0.8141 0.0859 0.5628; 0.9358 0.0941 0.3276; 0.8133 0.1001 0.0856; 0.6056 0.8558 0.8762; 0.6286 0.8854 0.6244; 0.6115 0.8891 0.3767; 0.6340 0.8989 0.1283; 0.5918 0.6404 0.6055; 0.6833 0.6606 0.3232; 0.5738 0.6556 0.0785; 0.6095 0.3875 0.8775; 0.6289 0.3776 0.6171; 0.6141 0.3954 0.3744; 0.6348 0.3926 0.1251; 0.6765 0.1472 0.8286; 0.5716 0.1497 0.5789; 0.6789 0.1584 0.3253; 0.5648 0.1583 0.0737; 0.3575 0.8580 0.8709; 0.3796 0.8628 0.6197; 0.3601 0.8587 0.3703; 0.3892 0.8587 0.1220; 0.4494 0.5939 0.8327; 0.3351 0.6052 0.5851; 0.4373 0.5988 0.3364; 0.3251 0.5962 0.0788; 0.3633 0.3579 0.8772; 0.3876 0.3596 0.6279; 0.3646 0.3619 0.3792; 0.3851 0.3595 0.1277; 0.4314 0.0901 0.8234; 0.3185 0.0963 0.5759; 0.4329 0.0946 0.3257; 0.3176 0.0923 0.0734; 0.1180 0.8810 0.8677; 0.1349 0.8935 0.6196; 0.1130 0.8929 0.3756; 0.1436 0.8860 0.1289; 0.1899 0.6515 0.8254; 0.0787 0.6538 0.5713; 0.1839 0.6579 0.3246; 0.0700 0.6600 0.0725; 0.1169 0.3914 0.8774; 0.1371 0.3943 0.6266; 0.1141 0.3932 0.3767; 0.1388 0.4025 0.1266; 0.1767 0.1551 0.8306; 0.0693 0.1579 0.5748; 0.1841 0.1574 0.3238; 0.0741 0.1739 0.0795"}}, "notes_on_the_results": {"doubts": ["In every method the tetragonal cell has distorted with the cell's own period, and only 30 to 50% of the Hf and Zr that could have eight bonds keep them. That can halve its permittivity."]}, "run_times": ["one phase's search with PET-MAD, and its r²SCAN+rVV10 relaxations in our DFT code, 3 runs (95 atoms): 1,037 to 1,419 s each on 4 vCPUs (AMD EPYC).", "one phase's search with PET-MAD, and its r²SCAN+rVV10 relaxations in our DFT code, 3 runs (95 atoms): 1,572 to 1,652 s each on 8 vCPUs (AMD EPYC).", "one phase's r²SCAN+rVV10 relaxations in our DFT code as a clamped film, with starts and steps from PET-MAD, 3 runs (95 atoms): 169 to 864 s each on 8 vCPUs (AMD EPYC, Intel Xeon).", "r²SCAN+rVV10 relaxations and responses to fields and strains, for 3 phases, in our DFT code (95 atoms): 8,148 s on 16 vCPUs (AMD EPYC).", "the phases relaxed again in r²SCAN, in our DFT code, with steps from PET-MAD (95 atoms): 318 s on 8 vCPUs (Intel Xeon).", "r²SCAN relaxations and responses to fields and strains, for 3 phases, in our DFT code (95 atoms): 2,305 s on 16 vCPUs (Intel Xeon).", "the phases relaxed again in PBEsol, in our DFT code, with steps from PET-MAD (95 atoms): 696 s on 8 vCPUs (Intel Xeon).", "PBEsol relaxations and responses to fields and strains, for 3 phases, in our DFT code (95 atoms): 1,796 s on 16 vCPUs (AMD EPYC).", "the phases relaxed again in LDA, in our DFT code, with steps from PET-MAD (95 atoms): 276 s on 8 vCPUs (AMD EPYC 9755).", "LDA relaxations and responses to fields and strains, for 3 phases, in our DFT code (95 atoms): 1,553 s on 16 vCPUs (AMD EPYC).", "HSE06 single points in our DFT code, with a search for lower electronic states (95 atoms): 940 s on 16 vCPUs (AMD EPYC)."]}